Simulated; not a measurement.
{"formula": "YbTaO4", "space_group": "C2/c", "property": "magnetic ground state among collinear orders", "method": {"name": "r²SCAN", "program": "dft", "known_error": "On compounds of Ce, Yb and the actinides in our tests, it told rightly whether a magnet has a net moment or is an antiferromagnet in 29 of 41, and gave moments to 30 of 43 that have no magnetic order."}, "notes": ["The moments are spins alone, and a site's is that within a sphere whose radius is about 0.4 of its atom's shortest bond.", "The values with spin–orbit coupling rest on a further run, with no atom moved and the spins started along c. All the others leave it out.", "r²SCAN binds trivalent Yb too weakly, by about 0.6 eV for each Yb atom beyond its usual error, and divalent YbCl₂ by 0.4, in our tests against measurement. It also puts Yb's filled 4f levels too high, which narrows the gap of a compound of divalent Yb or closes it.", "Beside the open 4f shell of trivalent Ce, Eu or Yb, the gap in r²SCAN usually opens at the 4f levels, and was 4 to 8 times too narrow in our tests on five oxides.", "With spin–orbit coupling a gap in r²SCAN is usually too narrow, so it needn't be nearer the real one than the gap without."], "caution": "Some of these results are doubtful; see the notes after them.", "structure": {"cell": {"a": 6.937, "b": 10.814, "c": 5.037, "beta": 131.05}, "sites": [["Yb", "4e", 0, 0.1308, 0.25], ["Ta", "4e", 0, 0.6038, 0.25], ["O", "8f", 0.1614, 0.2876, 0.6629], ["O", "8f", 0.2448, 0.4693, 0.2149]], "relaxed_in": "r²SCAN", "starting_structure": "a calculated one from the Materials Project"}, "values": {"magnetic_order": "ferromagnetic", "kind_of_order_is_decided_in_this_method": false, "net_moment_μB_per_formula_unit": 1.0, "magnetisation_T": 0.16, "site_moments_μB": {"Yb": 0.94}, "with_spin_orbit": {"sizes_of_spin_moments_μB": {"Yb": 0.87}, "net_spin_moment_μB_per_formula_unit": 0.92}, "without_it_on_the_same_k_points": {"sizes_of_spin_moments_μB": {"Yb": 0.94}, "net_spin_moment_μB_per_formula_unit": 1.0}, "list_of_orders": [{"order": "parallel spins", "energy_meV_per_magnetic_atom": 0}, {"order": "spins opposed in none of the Yb–Yb pairs at 3.68 Å, half at 3.79 Å and 2/3 at 6.43 Å", "energy_meV_per_magnetic_atom": 0.1}, {"order": "spins opposed in none of the Yb–Yb pairs at 3.68 Å, all at 3.79 Å and 2/3 at 6.43 Å", "energy_meV_per_magnetic_atom": 0.1}, {"order": "spins opposed in half of the Yb–Yb pairs at 3.68 Å, none at 3.79 Å and half at 6.43 Å", "energy_meV_per_magnetic_atom": 0.2}, {"order": "spins opposed in all of the Yb–Yb pairs at 3.68 Å, none at 3.79 Å and all at 6.43 Å", "energy_meV_per_magnetic_atom": 0.2}]}, "measured": ["Measured on YbTaO4 (M' monoclinic, P2/c): saturation moment per atom 0.249 μB (powder, isothermal magnetization up to 14 T)."], "ground_state": {"method": "r²SCAN", "program": "dft", "energy_above_hull_meV_per_atom": 0}, "notes_on_the_results": {"notes": ["By their coarse meshes of k-points, the list's energies can be several meV off.", "The lowest orders that were compared lie within 1 meV per magnetic atom of each other, so in this method the crystal would order only below about 10 K, if at all, unless other pairs of spins couple more strongly.", "The magnetic order is undecided, since the lowest states are too close to rank with confidence. One of them has opposed spins and no net moment, and the values are for another.", "This is the lowest state found from 11 collinear starts. The list's distances and energies, per Yb, are from rougher runs with fewer k-points, on the structure relaxed from parallel spins. With the full k-points, and relaxed only where that promised a gain, the best other state lies 0.1 meV per Yb higher. The gap depends on the order: in r²SCAN and on the same k-points, another state, with opposed spins and no net moment, has a gap that is 0.12 eV wider. The list leaves out further states, from +0.2 up."]}}